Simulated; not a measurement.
{"formula": "Tb2Co2Al", "space_group": "Immm", "property": "phonon-limited electrical resistivity", "method": {"name": "An attempt at harmonic phonons and their coupling to each spin's electrons by linear response in PBEsol, without spin–orbit coupling", "program": "our DFT code", "known_error": "It leaves out magnons and disorder of the spins, and in our tests it gave 0.24 to 0.79 times the measured resistivities of seven magnets that are ordered at 300 K, and Fe's current a polarisation of 21%, against 77% measured in a film (arXiv:2412.20531), but no crystal in those tests has 4f moments."}, "notes": ["It's in PBEsol since we don't run r²SCAN's linear response on magnets.", "The remaining notes are on the crystal's structure and ground state.", "Tb is calculated as trivalent, with its 4f electrons held in the core, so their moment and levels are left out. Its PAW file is pslibrary's, regenerated with an added f projector that was set by agreement with VASP.", "r²SCAN puts the magnetic metals Cr, Fe and Co too low in energy beside many of their compounds, so one that has been made can seem unstable, most of all where that element is among its competing phases.", "r²SCAN can give a metal moments that are too large, or that the real one lacks, and can choose the wrong order."], "caution": "The crystal's structure or ground state is in some doubt; see the notes after the results.", "structure": {"cell": {"a": 4.12, "b": 5.332, "c": 8.542}, "sites": [["Tb", "4i", 0, 0, 0.2951], ["Co", "4g", 0, 0.2876, 0], ["Al", "2b", 0, 0.5, 0.5]], "relaxed_in": "r²SCAN", "starting_structure": "a calculated one from the Materials Project"}, "values": {"resistivity_300K_microohm_cm": null}, "measured": ["The measured Curie temperature is 98 K, by magnetisation measurements, on a polycrystal (Morozkin et al., Journal of Magnetism and Magnetic Materials, 2017). The calculation holds the 4f electrons of Tb in the core, and so leaves out their moments.", "Another published value of the Curie temperature is about 111 K, by neutron diffraction, on a polycrystal (Morozkin et al., Journal of Magnetism and Magnetic Materials, 2017). The calculation holds the 4f electrons of Tb in the core, and so leaves out their moments."], "ground_state": {"method": "r²SCAN", "program": "our DFT code", "energy_above_hull_meV_per_atom": 12, "magnetic_order_without_4f_moments": "antiferromagnetic"}, "notes_on_the_results": {"notes": ["No value is given. PBEsol loses its moments, so the response would be of another state than the ground state's. Either state may be the real one.", "The remaining notes are on the crystal's structure and ground state.", "In its magnetic order, a distortion strains the crystal by up to 0.4% and shifts atoms by up to 0.02 Å, which is averaged out in the structure that is given."]}, "run_times": {"this_property": ["Our DFT code, PBEsol single point, 2 runs (10 atoms): 31 s (480 k-points) and 68 s (60 k-points, spin-polarised) on 4 vCPUs (Intel Xeon).", "Our DFT code, PBEsol single point (10 atoms, 480 k-points, spin-polarised): 36 s on 16 vCPUs (Intel Xeon).", "Our DFT code, PBEsol relaxation (10 atoms, 245 k-points, 8 steps): 60 s on 16 vCPUs (Intel Xeon).", "Together these used 32 vCPU-minutes."]}}